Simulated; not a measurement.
{"formula": "Li2PdF5", "space_group": "Cmcm", "property": "relaxed structure and formation energy", "method": {"name": "r²SCAN", "program": "dft", "known_error": "On oxides and halides in our tests, it missed measured formation enthalpies by 0.07 eV per atom and volumes by 1% on average. Its competing phases and elements may have used any of our builds. Put on one zero, their energies agreed within 0.13 meV per atom in nine of ten, but about one magnetic run in fifty ended in another state."}, "notes": ["A learned potential took the relaxation's first steps, and DFT finished it. No distortion of lower symmetry was looked for, except any that an order of spins or orbitals brings, so the crystal may be unstable against one.", "The hull is built from a list of measured and predicted phases of these elements, in the same method. Most of those were relaxed by a learned potential and then loosely by DFT, which in a few left the potential's cell as it was.", "In our tests the cohesive energies of 22 transition metals missed by 0.4 eV per atom on average, and a compound carries its elements' errors in proportion.", "A label such as F1 counts that element's sites, in the structure's order.", "The formation energy is relative to bcc Li, fcc Pd (ferromagnetic in r²SCAN, unlike the real metal; the moments lower that metal by about 10 meV per Pd atom) and F₂ molecules.", "Our list of phases has no other structure of this formula, so none was compared.", "Its gap is called direct or indirect in the zone of the magnetic cell, which is twice as large as the crystal's primitive cell and folds its bands.", "r²SCAN can choose the wrong magnetic order, or give one to a crystal that really has none."], "caution": "Some of these results are doubtful; see the notes after them.", "structure": {"cell": {"a": 4.209, "b": 9.752, "c": 9.748}, "sites": [["Li", "8f", 0, 0.1196, 0.0819], ["Pd", "4c", 0, 0.7871, 0.25], ["F", "4c", 0, 0.2489, 0.25], ["F", "8f", 0, 0.0729, 0.6069], ["F", "8f", 0, 0.3478, 0.602]], "relaxed_in": "r²SCAN", "before_relaxation": {"source": "a calculated one from the Alexandria database", "space_group": "Cmcm", "cell": {"a": 4.251, "b": 9.91, "c": 9.97}, "sites": [["Li", "8f", 0, 0.1208, 0.0819], ["Pd", "4c", 0, 0.7875, 0.25], ["F", "4c", 0, 0.2572, 0.25], ["F", "8f", 0, 0.0731, 0.6072], ["F", "8f", 0, 0.3474, 0.6034]]}}, "values": {"formation_energy_eV_per_atom": -2.302, "energy_above_hull_meV_per_atom": 47, "cohesive_energy_eV_per_atom": 3.76, "band_gap_eV": 1.13, "gap_is_direct": false, "least_direct_gap_eV": 1.16, "density_g_per_cm3": 3.57, "volume_Å3_per_atom": 12.5, "magnetic_order": "antiferromagnetic", "kind_of_order_is_decided_in_this_method": true, "net_moment_μB_per_formula_unit": 0.0, "dimensions_of_bonding": 3, "is_polar": false, "nearest_neighbours_Å": {"Li–F": 1.89, "Pd–F": 1.95}, "neighbours": {"Li": "5 F at 1.89 to 2.14 Å [distorted LiF₅ square pyramid]", "Pd": "6 F (4 at 1.95 and 2 at 2.14 Å) [PdF₆ octahedron, angles 83 to 97°]", "F1": "2 Li at 2.07 Å and 2 Pd at 2.14 Å", "F2": "2 Li at 1.89 and 1.90 Å and 1 Pd at 1.95 Å", "F3": "1 Pd at 1.95 Å and 2 Li at 2.14 Å"}, "shortest_distances_of_other_pairs_Å": {"Li–Li": 2.83, "Li–Pd": 3.13}, "lowest_mixture_of_other_formulas": [{"formula": "Li2PdF6", "space_group": "P4_2/mnm", "share_of_atoms": 0.562, "formation_energy_eV_per_atom": -2.296, "structure_is_from": "the Materials Project"}, {"formula": "LiF", "space_group": "Fm-3m", "share_of_atoms": 0.25, "formation_energy_eV_per_atom": -3.171, "structure_is_from": "the Materials Project"}, {"formula": "PdF2", "space_group": "Pa-3", "share_of_atoms": 0.188, "formation_energy_eV_per_atom": -1.412, "structure_is_from": "the Materials Project"}], "energy_above_that_mixture_meV_per_atom": 47}, "notes_on_the_results": {"notes": ["Through its 5 F, Li shares edges with 1 Li and 2 Pd, and corners with 3 Li (Li–F–Li 105 to 160°) and 2 Pd. Through its 6 F, Pd shares edges with 4 Li, and corners with 4 Li and 2 Pd (Pd–F–Pd 160°).", "The PdF₂ in the mixture lies 2 meV per atom below its usual form, which is in space group P4_2/mnm (COD 2310524).", "Without a U, the gap in r²SCAN of a compound with moments on an open d shell can be several times too narrow."]}, "run_times": {"relaxation_and_ground_state": ["The learned potential PET-MAD, first guess at the structure, which DFT may not use (16 atoms): 13 s on 4 vCPUs (AMD EPYC).", "r²SCAN single point, 5 runs (16 atoms): from 9 s (48 k-points, spin-polarised) to 40 s (128 k-points, spin-polarised, light settings) on 4 vCPUs (Intel Xeon), summing to 1.8 min.", "r²SCAN single point, 14 runs (spin-polarised): from 6 s (32 atoms, 64 k-points, light settings) to 43 s (64 atoms, 32 k-points, light settings) on 16 vCPUs, summing to 4.0 min.", "r²SCAN relaxation, 4 runs (spin-polarised): from 12 s (32 atoms, 48 k-points, 6 steps) to 20 s (16 atoms, 180 k-points, 6 steps) on 16 vCPUs, summing to 59 s.", "r²SCAN single point with band energies, 3 runs (32 atoms, 108 k-points, spin-polarised): from 12 s (bands at 10 k-points) to 25 s (bands at 69 k-points) on 16 vCPUs (AMD EPYC), summing to 50 s.", "Together these used 1.7 vCPU-hours."]}}